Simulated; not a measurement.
{"formula": "CaMgF4", "space_group": "P4/nbm", "property": "electric field gradients and quadrupole couplings", "method": {"name": "r²SCAN", "program": "dft", "known_error": "In our tests on 74 crystals, 83 quadrupole couplings of various elements lay typically 10% from the measured ones, and within 25% four times in five, though small ones can be far off."}, "notes": ["The gradients are for atoms at rest. Vzz is the tensor's principal value of largest size. A coupling is the size of eQVzz/h, for the isotope's tabulated quadrupole moment Q (Stone, IAEA, INDC(NDS)-0833, 2021).", "The remaining notes are on the crystal's structure and ground state.", "The gap of a halide in r²SCAN is typically 25 to 35% too narrow, by our tests."], "caution": "The crystal's structure or ground state is in some doubt; see the notes after the results.", "structure": {"origin_choice": 2, "cell": {"a": 5.349, "c": 5.132}, "sites": [["Ca", "2a", 0.25, 0.25, 0], ["Mg", "2d", 0.75, 0.25, 0.5], ["F", "8m", 0.0581, 0.9419, 0.2551]], "relaxed_in": "r²SCAN", "starting_structure": "a calculated one from the Alexandria database"}, "values": {"sites": {"Ca": {"Vzz_1e21_V_per_m2": 0.74, "asymmetry": 0.0, "isotope": "43Ca", "quadrupole_coupling_size_MHz": 0.728, "highest_NQR_line_MHz": 0.156}, "Mg": {"Vzz_1e21_V_per_m2": -1.33, "asymmetry": 0.0, "Vzz_axis": "along c", "isotope": "25Mg", "quadrupole_coupling_size_MHz": 6.4, "highest_NQR_line_MHz": 1.92}, "F": {"Vzz_1e21_V_per_m2": 2.11, "asymmetry": 0.73}}}, "ground_state": {"method": "r²SCAN", "program": "dft", "energy_above_hull_meV_per_atom": 55, "magnetic_order": "none"}, "notes_on_the_results": {"notes": ["The remaining notes are on the crystal's structure and ground state.", "Another structure of this formula, one from Alexandria in space group C2/c, lies 18 meV per atom below the crystal."]}, "run_times": {"this_property": ["r²SCAN single point with electric field gradients (12 atoms, 250 k-points): 8 s on 4 vCPUs (AMD EPYC)."]}}